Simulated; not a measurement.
{"formula": "Sr5Al6", "space_group": "P-6m2", "property": "relaxed structure and formation energy", "method": {"name": "r²SCAN", "program": "dft", "known_error": "On alloys and other crystals with few anions or none in our tests, it missed measured formation enthalpies by 0.05 eV per atom and volumes by 1.5% on average. Its competing phases and elements may have used any of our builds. Put on one zero, their energies agreed within 0.13 meV per atom in nine of ten, but about one magnetic run in fifty ended in another state."}, "notes": ["A learned potential took the relaxation's first steps, and DFT finished it. No distortion of lower symmetry was looked for, except any that an order of spins or orbitals brings, so the crystal may be unstable against one.", "The hull is built from a list of measured and predicted phases of these elements, in the same method. Most of those were relaxed by a learned potential and then loosely by DFT, which in a few left the potential's cell as it was.", "The states at the Fermi level are averaged over about 0.1 eV.", "A label such as Sr1 counts that element's sites, in the structure's order.", "The formation energy is relative to fcc Sr (ferromagnetic in r²SCAN, unlike the real metal; the moments lower that metal by about 8 meV per Sr atom) and fcc Al.", "Our list of phases has no other structure of this formula, so none was compared."], "values": {"formation_energy_eV_per_atom": -0.257, "energy_above_hull_meV_per_atom": 20, "cohesive_energy_eV_per_atom": 3.03, "band_gap_eV": 0.0, "states_at_fermi_level_per_eV_per_atom": 0.58, "unenhanced_sommerfeld_coefficient_mJ_per_K2_per_mol_of_atoms": 1.37, "density_g_per_cm3": 3.13, "volume_Å3_per_atom": 28.95, "magnetic_order": "none", "dimensions_of_bonding": 3, "is_polar": false, "nearest_neighbours_Å": {"Al–Al": 2.71, "Sr–Al": 3.32}, "neighbours": {"Sr1": "5 Al (2 at 3.32 and 3 at 3.37 Å) and 6 Sr at 3.96 Å", "Sr2": "10 Al (3 at 3.38, 6 at 3.47 and 1 at 3.53 Å) and 4 Sr (3 at 3.67 and 1 at 3.74 Å)", "Sr3": "9 Al (3 at 3.59, 3 at 3.70 and 3 at 3.96 Å) and 7 Sr (3 at 3.67, 3 at 3.96 and 1 at 4.15 Å)", "Al1": "11 Sr (3 at 3.37, 2 at 3.53 and 6 at 3.96 Å)", "Al2": "3 Al at 2.71 Å and 7 Sr (1 at 3.32, 3 at 3.38 and 3 at 3.59 Å)", "Al3": "6 Al (2 at 2.71, 2 at 2.81 and 2 at 3.02 Å) and 6 Sr (4 at 3.47 and 2 at 3.70 Å) [icosahedron]"}, "lowest_mixture_of_other_formulas": [{"formula": "Sr4Al5", "space_group": "P6_3/mmc", "share_of_atoms": 0.886, "formation_energy_eV_per_atom": -0.282, "structure_is_by_analogy": true}, {"formula": "Sr8Al7", "space_group": "P2_13", "share_of_atoms": 0.114, "formation_energy_eV_per_atom": -0.244, "structure_is_from": "the Materials Project"}], "energy_above_that_mixture_meV_per_atom": 20}, "structure": {"cell": {"a": 5.836, "c": 10.794}, "sites": [["Sr", "1a", 0, 0, 0], ["Sr", "2h", "1/3", "2/3", 0.3267], ["Sr", "2i", "2/3", "1/3", 0.192], ["Al", "1c", "1/3", "2/3", 0], ["Al", "2g", 0, 0, 0.3074], ["Al", "3k", 0.8274, 0.1726, 0.5]], "relaxed_in": "r²SCAN", "before_relaxation": {"source": "a calculated one from the Alexandria database", "space_group": "P-6m2", "cell": {"a": 5.863, "c": 10.731}, "sites": [["Sr", "1a", 0, 0, 0], ["Sr", "2h", "1/3", "2/3", 0.3273], ["Sr", "2i", "2/3", "1/3", 0.1941], ["Al", "1c", "1/3", "2/3", 0], ["Al", "2g", 0, 0, 0.3078], ["Al", "3k", 0.8255, 0.1745, 0.5]]}}, "notes_on_the_results": {"notes": ["The relaxed crystal is itself among the listed phases, one from Alexandria.", "No lower state came from starting with parallel or opposed spins."]}, "run_times": {"relaxation_and_ground_state": ["The learned potential PET-MAD, first guess at the structure, which DFT may not use (11 atoms): 11 s on 4 vCPUs (AMD EPYC).", "r²SCAN single point, 8 runs: from 7 s (11 atoms, 144 k-points, light settings) to 95 s (22 atoms, 72 k-points, spin-polarised, light settings) on 4 vCPUs, summing to 4.4 min.", "r²SCAN relaxation (11 atoms, 196 k-points, 4 steps): 13 s on 16 vCPUs (Intel Xeon).", "r²SCAN single point with band energies (11 atoms, 196 k-points, bands at 84 k-points): 35 s on 4 vCPUs (Intel Xeon 6975P-C).", "Together these used 24 vCPU-minutes."]}}